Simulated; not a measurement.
{"formula": "CdZn4Te4S", "space_group": "Imm2", "property": "point defect", "of": {"defect": "Ce on Cd's site"}, "method": {"name": "r²SCAN+rVV10 supercell at one k-point, searched from several starting structures in PBEsol, corrected for its size, and set against HSE06's band edges", "program": "VASP 6.6.1, with our DFT code for the band edges and the permittivity, and pydefect 0.10.1 for the correction", "known_error": "Levels of a 4f shell weren't checked against measurement, but in r²SCAN Eu's lay 1.1 and 2.9 eV nearer the valence band, in two crystals, than an empirical model of spectra puts them; formation energies were 0.5 eV off for Schottky and Frenkel pairs, nearly all in halides, and a like calculation of neutral oxygen vacancies was 0.8 eV off."}, "notes": ["Charges from +2 to 0 were calculated, in a supercell of 50 atoms whose images lie 10.5 Å apart. There, at one mean-value k-point, away from Γ, VASP relaxed eleven defect structures with PBEsol, and then, with r²SCAN+rVV10, the best at each charge that the defect held. A relaxation stops, often at its first step in the second functional, once it is predicted to gain under 4 meV more in the first or 8 meV in the second, and that gain is counted. One that runs out of steps may have up to 50 meV left. The size correction (after Kumagai and Oba) uses a static permittivity of 10.2 to 10.3 by axis.", "Where Ce has a partly filled d or f shell, its levels are less sure, since r²SCAN misplaces such a shell. Spin–orbit coupling is left out, though it is strong in the f shell of Ce. No run was made at a negative charge, since the search stops where PBEsol shows no level of the defect's own for more electrons, so such a state isn't ruled out.", "Each charge's spin was chosen at a k-point that splits degenerate levels, and in PBEsol unless another came close there, so a higher one may be the true one. Only the nearest neighbours are listed, so longer bonds may be left out.", "The remaining notes are on the crystal's structure and ground state.", "The gap in r²SCAN+rVV10 is typically 20 to 30% too narrow, by our tests.", "With spin–orbit coupling a gap in r²SCAN+rVV10 is usually too narrow, so it needn't be nearer the real one than the gap without."], "caution": "Some of these results are doubtful; see the notes after them.", "values": {"host_band_gap_eV": 2.01, "stable_charges": [1, 0], "further_charges_may_be_stable": true, "transition_levels": [{"charges": "+1/0", "above_valence_band_eV": 1.79, "below_conduction_band_eV": 0.23}], "formation_energy_with_fermi_level_at_valence_band_top_eV": {"+2": 0.95, "+1": 0.41, "0": 2.2}, "formation_energy_with_fermi_level_in_mid_gap_eV": 1.42, "growth_for_these_energies": {"favours_the_defect": "most", "chemical_potentials_from_elements_at_0_K_eV": {"Ce": -3.17, "Cd": 0.0}, "in_equilibrium_with": ["the phases into which the crystal would decompose, in its place", "elemental Cd", "solid CdTe from the Materials Project", "solid ZnS from the Materials Project", "solid ZnTe from the Materials Project", "solid Ce₂S₃ from the Materials Project"]}, "unpaired_electrons": {"+1": 1, "0": 2}, "capture_of_a_carrier": {"charge_before": 0, "captures": "hole", "zero_phonon_line_eV": 1.79, "relaxation_energy_eV": 0.12, "mean_phonon_energy_meV": null, "huang_rhys_factor": null, "classical_barrier_to_nonradiative_capture_eV": null, "emission_peak_if_radiative_eV": 1.67, "emission_width_at_300_K_eV": 0.19}}, "structure": {"cell": {"a": 4.276, "b": 21.19, "c": 6.039}, "sites": [["Cd", "2a", 0, 0, 0], ["Zn", "4d", 0, 0.2031, 0.0543], ["Zn", "4d", 0, 0.4078, 0.0528], ["Te", "4d", 0, 0.1009, 0.3018], ["Te", "4d", 0, 0.3045, 0.3023], ["S", "2b", 0, 0.5, 0.2638]], "relaxed_in": "r²SCAN+rVV10", "starting_structure": "a calculated one, made by putting other elements into a structure from the Materials Project or the Crystallography Open Database and relaxing it with the learned potential PET-OMat"}, "ground_state": {"method": "r²SCAN+rVV10", "program": "our DFT code", "energy_above_hull_meV_per_atom": 28, "magnetic_order": "none"}, "notes_on_the_results": {"notes": ["Aligned by the mean electrostatic potential, HSE06's valence-band top lies 0.26 eV below r²SCAN+rVV10's, and its conduction-band bottom 0.22 eV above r²SCAN+rVV10's, whose gap is 1.53 eV with the supercell's settings. These values leave out spin–orbit coupling, which narrows the ground state's gap by 0.20 eV. Unless it is said below, a deep level stays put while those edges move, so its depth changes by that edge's shift.", "At a charge of +1, with one unpaired electron and 96% of the atoms' spin on one Ce, it has 2 S at 2.73 Å and 2 Te at 3.08 to 3.21 Å, where Cd had 2 S at 2.57 Å and 2 Te at 2.81 Å, and lies 0.5 Å off the site. At a charge of 0, with two unpaired electrons and 89% of the atoms' spin on one Ce, it has 2 S at 2.75 Å and 2 Te at 3.19 Å, where Cd had 2 S at 2.57 Å and 2 Te at 2.81 Å, and lies 0.6 Å off the site.", "These energies put the crystal 28 meV per atom above its competing phases of other formulas, which is within the functional's error, so it is taken as level with them, which narrows the chemical potentials' range or fixes them.", "At a charge of 0 the defect can capture a hole from the valence-band top, which frees 1.79 eV. The atoms then move, by 4.3 amu^½ Å in mass-weighted distance, and give 0.12 eV to phonons, so the emission peaks at 1.67 eV. Of that relaxation, 0.06 eV is the correction for the cell's size, mostly for the ions' polarisation beyond it. The motion and its forces are only those within the cell. They relax too little within the cell for the phonons' energy to be told from noise, but by a classical estimate the band is 0.19 eV wide at half its height at 300 K. As it came, that energy is 30 meV, for a Huang–Rhys factor of 4.0, which is only for information. The two states' parabolas cross 5.8 eV up, which is the classical barrier to capture without light. Any error in HSE06's gap passes into these energies. This isn't the light of a transition within Ce's own d or f shells, which wasn't calculated. With so little relaxation the barrier can't be told from noise either. In our tests in GaN, this method's emission peaks were 0.15 to 0.9 eV too low."]}, "run_times": {"this_property": ["Our DFT code, r²SCAN single point (10 atoms, 36 k-points): 5 s on 4 vCPUs (AMD EPYC 9R45).", "Our DFT code, r²SCAN single point (10 atoms, 200 k-points): 8 s on 16 vCPUs (Intel Xeon).", "Our DFT code, r²SCAN single point with band energies, 3 runs (10 atoms): from 15 s (36 k-points, bands at 4 k-points) to 32 s (36 k-points, bands at 60 k-points) on 4 vCPUs (Intel Xeon), summing to 68 s.", "Our DFT code, HSE06 single point with band energies (10 atoms, 48 k-points, bands at 1 k-point): 57 s on 16 vCPUs (AMD EPYC).", "Our DFT code, r²SCAN DFPT Γ-point phonons, permittivity and Born charges with their ground state (10 atoms, 64 k-points, 432-point k-mesh for the density and further k-points of its own for the field's response): 7 s on one H100 GPU.", "pydefect, finite-size charge corrections, 9 runs: 2 to 3 s each on 4 vCPUs, summing to 21 s.", "Its runs, timed or not, include those on the perfect crystal, and any on an element, but not those behind its hull of competing phases."]}}